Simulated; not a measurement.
{"formula": "RhF3", "space_group": "Pnma", "property": "effective masses", "method": {"name": "r²SCAN without spin–orbit coupling or phonons, as the bare bands' conductivity masses, averaged over each edge's carriers at 300 K", "program": "The DFT code and BoltzTraP2 26.3.1"}, "notes": ["A carrier's mass is the harmonic mean over directions.", "The distance to the next band is the least at one k-point, among the states within 0.1 eV of the edge.", "Coordinates of k are in the reciprocal axes of the conventional cell.", "The remaining notes are on the crystal's structure and ground state.", "In our tests on compounds of Rh, Ir, Pd, Pt or Au with oxygen or a halogen, the gap in r²SCAN was typically 30 to 50% narrower than HSE06's, which may itself be too wide."], "caution": "Some of these results are doubtful; see the notes after them.", "values": {"electron_mass_mₑ": 3.1, "electron_masses_by_direction_mₑ": {"along b": 1.9, "along c": 3.5, "along a": 5.6}, "electron_density_of_states_mass_mₑ": 7.4, "effective_density_of_conduction_states_at_300_K_per_cm3": 5.1e+20, "conduction_bottom_at": "zone-boundary point k = (0.5, 0, 0.5)", "distance_to_the_next_conduction_band_eV": 0.0, "hole_mass_mₑ": 3.3, "hole_masses_by_direction_mₑ": {"along b": 2.7, "along a": 3.5, "along c": 4.1}, "hole_density_of_states_mass_mₑ": 3.2, "effective_density_of_valence_states_at_300_K_per_cm3": 1.4e+20, "valence_top_at": "Γ", "distance_to_the_next_valence_band_eV": 0.13}, "structure": {"cell": {"a": 5.337, "b": 7.332, "c": 4.942}, "sites": [["Rh", "4a", 0, 0, 0], ["F", "4c", 0.0468, 0.25, 0.1474], ["F", "8d", 0.1768, 0.0715, 0.6645]], "relaxed_in": "r²SCAN", "starting_structure": "a calculated one from the Alexandria database"}, "ground_state": {"method": "r²SCAN", "program": "dft", "energy_above_hull_meV_per_atom": 16, "magnetic_order": "none"}, "notes_on_the_results": {"notes": ["Two bands meet at the conduction bottom, to within 5 meV.", "The gap of these bands, 1.23 eV, is well under HSE06's with spin–orbit coupling, 2.98, but HSE06 can overstate the gaps of such compounds, so either may be the nearer.", "The remaining notes are on the crystal's structure and ground state.", "The crystal lies 16 meV per atom above another structure of this formula, a measured one (COD 2310599) in space group R-3c."], "on_the_method": {"known_error": "We have no test on bands as narrow as its electrons' and holes', whose masses depend strongly on the functional, and whose real carriers often hop as small polarons."}}, "run_times": {"this_property": ["r²SCAN single point with band energies, 2 runs (16 atoms, 72 k-points): 9 s (bands at 1 k-point) and 13 s (bands at 60 k-points) on 4 vCPUs (AMD EPYC).", "r²SCAN single point with band energies, 4 runs (16 atoms, 72 k-points): from 10 s (bands at 252 k-points) to 21 s (bands at 320 k-points) on 16 vCPUs, summing to 58 s.", "BoltzTraP2, band interpolation and Boltzmann transport (16 atoms, 8 bands, 558 irreducible k-points): 6 s on 4 vCPUs (AMD EPYC).", "Together these used 17 vCPU-minutes."]}}